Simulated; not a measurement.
{"formula": "SrCa2LaCu", "space_group": "P4/mmm", "property": "orbital make-up of the electronic states", "method": {"name": "r²SCAN, with Löwdin's projections of the states", "program": "our DFT code", "known_error": "In our tests on 61 crystals, our DFT code and VASP agreed within 0.05 eV on a centre and 1 point on a share nine times in ten, but another choice of orbitals often changes a share by 10 to 60% of itself, and typically moves a centre by 0.1 eV, or by 0.3 for an early metal's d and 0.7 for a metal's p."}, "notes": ["Our DFT code projects the states on free atoms' orbitals, made orthogonal by Löwdin's method, and our own script averages over energy, so counts and shares are approximate.", "A shell's centre is the mean energy of the middle 80% of its filled states, over all its element's atoms, and its marks are the means around their 10% and 90% points. Its count includes its share of the bonds, so a formally empty shell has one too.", "Energies are from the Fermi level, and states are counted down to −12 eV, or −17 for La 5d. A shell may have gaps between its marks, so its centre is a mean and needn't be a level. Weight in a distant band can pull a mark far out, and the centre too.", "Densities of states are of both spins, and are converged to about 5%, except beside narrow peaks and in dips. Those at the Fermi level are averaged over about 0.1 eV, so beside a steep edge they take in its tail.", "The rest of the states lies in shells that aren't named, such as most elements' outer s, or in no orbital, as between the atoms. Most metals' empty p shells aren't projected on, so their neighbours' counts and shares take in part of that weight.", "The empty d shells of Sr and Ca are projected on for the shares, and not for the counts.", "The d shells of Sr, Ca and La are wide enough to take in part of the neighbours' states, so their weight in the filled states and at the Fermi level can be too high.", "The f shell of La is empty in the free atom, so its count is mixed in from other states, and its weight in the filled states and at the Fermi level depends much on the projection."], "structure": {"cell": {"a": 5.885, "c": 5.581}, "sites": [["Sr", "1a", 0, 0, 0], ["Ca", "2e", 0, 0.5, 0.5], ["La", "1c", 0.5, 0.5, 0], ["Cu", "1d", 0.5, 0.5, 0.5]], "relaxed_in": "r²SCAN", "starting_structure": "a calculated one from the Alexandria database"}, "values": {"filled_shells": {"La 5d": {"electrons_per_atom": 2.8, "centre_eV": -1.12, "lower_mark_eV": -3.3, "upper_mark_eV": -0.2}, "La 4f": {"electrons_per_atom": 0.1, "centre_eV": -1.35, "lower_mark_eV": -3.6, "upper_mark_eV": -0.1}, "Cu 3d": {"electrons_per_atom": 9.7, "centre_eV": -3.54, "lower_mark_eV": -3.8, "upper_mark_eV": -3.3}}, "states_at_the_fermi_level_per_eV_per_atom": 1.15, "mean_states_per_eV_per_atom_in_ranges_from_the_fermi_level": {"−1.5 to 0 eV": 0.76, "−0.3 to 0 eV": 0.78, "0 to 0.3 eV": 1.3, "0 to 1.5 eV": 1.61}, "shares_at_the_fermi_level_percent": {"La 5d": 31, "Ca 3d": 23, "Sr 4d": 19, "La 4f": 3, "Cu 3d": 1, "the rest": 24}, "states_at_the_fermi_level_per_eV_per_atom_of_its_element": {"Sr 4d": 1.06, "Ca 3d": 0.65, "La 5d": 1.78, "La 4f": 0.17, "Cu 3d": 0.07}}, "ground_state": {"method": "r²SCAN", "program": "our DFT code", "energy_above_hull_meV_per_atom": 92, "magnetic_order": "none"}, "notes_on_the_results": {"notes": ["Within 1.5 eV of the Fermi level the density of states, per eV and atom and averaged over about 0.1 eV, is highest (3.97) at the upper end of that range. Within 1.5 eV of the Fermi level it is lowest (0.41) at the lower end of that range."]}, "run_times": {"this_property": ["Our DFT code, r²SCAN single point with density of states, 2 runs (5 atoms, 252 k-points, 1,452-point k-mesh for the density of states): 42 to 47 s each on 4 vCPUs (Intel Xeon).", "Of these, the runs added for the analysis of the shells (methods run: r²SCAN) used 2.8 vCPU-minutes.", "Of these, the runs added for the analysis of the Fermi level (methods run: r²SCAN) used 3.1 vCPU-minutes.", "A calculation may also rest on runs that weren't added for it."]}}